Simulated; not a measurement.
{"formula": "Fr2CrH4F10", "space_group": "P2_1/c", "property": "magnetic ground state among collinear orders", "method": {"name": "r²SCAN+U (U = 1 eV on Cr)", "program": "dft", "known_error": "On oxides and halides with a U in our tests, it told rightly whether a magnet has a net moment or is an antiferromagnet in 158 of 184, missed measured ordered moments by 0.3 μB on average, and gave an order to 10 of 11 that really have none."}, "notes": ["The moments are spins alone, and a site's is that within a sphere whose radius is about 0.4 of its atom's shortest bond.", "The values with spin–orbit coupling rest on a further run, with no atom moved and the spins started along c. All the others leave it out.", "Nearly all the compounds of Fr from which the hull is built are copies of like elements' compounds, so a missing competing phase is likelier than usual.", "In our tests on five chlorides and bromides, the gap in r²SCAN with a U was up to 1.5 eV too narrow. We have tested no fluoride, whose gap may be several eV too narrow."], "caution": "Some of these results are doubtful; see the notes after them.", "values": {"magnetic_order": "ferromagnetic", "kind_of_order_is_decided_in_this_method": false, "net_moment_μB_per_formula_unit": 2.0, "magnetisation_T": 0.09, "site_moments_μB": {"Cr": 1.62}, "with_spin_orbit": {"sizes_of_spin_moments_μB": {"Cr": 1.62}, "net_spin_moment_μB_per_formula_unit": 2.0}, "without_it_on_the_same_k_points": {"sizes_of_spin_moments_μB": {"Cr": 1.62}, "net_spin_moment_μB_per_formula_unit": 2.0}, "list_of_orders": [{"order": "parallel spins", "energy_meV_per_magnetic_atom": 0}, {"order": "spins opposed in none of the Cr–Cr pairs at 6.38 Å, none at 6.89 Å and all at 7.76 Å", "energy_meV_per_magnetic_atom": 0.0}, {"order": "spins opposed in half of the Cr–Cr pairs at 6.38 Å, none at 6.89 Å and all at 7.76 Å", "energy_meV_per_magnetic_atom": 0.0}, {"order": "spins opposed in half of the Cr–Cr pairs at 6.38 Å, all at 6.89 Å and none at 7.76 Å", "energy_meV_per_magnetic_atom": 0.0}, {"order": "spins opposed in all of the Cr–Cr pairs at 6.38 Å, none at 6.89 Å and all at 7.76 Å", "energy_meV_per_magnetic_atom": 0.1}]}, "structure": {"cell": {"a": 7.762, "b": 6.888, "c": 10.738, "beta": 114.93}, "sites": [["Fr", "4e", 0.3663, 0.2269, 0.8398], ["Cr", "2a", 0, 0, 0], ["H", "4e", 0.1602, 0.6083, 0.9964], ["H", "4e", 0.2234, 0.7045, 0.7593], ["F", "4e", 0.0218, 0.73, 0.4243], ["F", "4e", 0.0408, 0.6263, 0.6649], ["F", "4e", 0.2518, 0.0352, 0.0625], ["F", "4e", 0.2549, 0.5114, 0.0413], ["F", "4e", 0.3493, 0.7519, 0.3222]], "relaxed_in": "r²SCAN+U (U = 1 eV on Cr)", "starting_structure": "a guess, made by putting other elements into another crystal's structure, with its cell estimated from like compounds, by learned potentials and a fit to DFT's volumes"}, "ground_state": {"method": "r²SCAN+U", "program": "dft", "energy_above_hull_meV_per_atom": 0}, "notes_on_the_results": {"notes": ["By their coarse meshes of k-points, the list's energies can be several meV off.", "The lowest orders that were compared lie within 1 meV per magnetic atom of each other, so in this method the crystal would order only below about 10 K, if at all, unless other pairs of spins couple more strongly.", "The magnetic order is undecided, since the lowest states are too close to rank with confidence. One of them has opposed spins and no net moment, and the values are for another.", "This is the lowest state found from nine collinear starts. The list's distances and energies, per Cr, are from rougher runs with fewer k-points, on the structure relaxed from parallel spins. The list leaves out further states, from 0.0 up.", "The electrons with a U may settle in several states, and this is the lowest that a search found in this cell."]}}